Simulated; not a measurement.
{"material": "amorphous SiO₂/largely crystalline HfO₂ with an oxide layer of 50% Ta and 50% Y, at 3.6×10¹⁴ cations/cm²", "family": "thinner and thicker dipole layers between amorphous silica and largely crystalline hafnia", "design": {"dopant": "Y", "codopant": "Ta", "share": 50, "cations": 4}, "added_cations_1e14_per_cm2": {"Ta": 1.81, "Y": 1.81}, "method": "Learned potentials made this structure. NEP89 quenched the two films, and PET-MAD relaxed them, and then, with every mass set to 25 u, melted the middle of the stack at 5000 K, held it at 3200 K for 4.5 ps, cooled it to 1400 K in 9 ps and then to 100 K, and relaxed it. r²SCAN at 500 eV (PAW, Γ point, dipole correction) then relaxed it for up to 12 steps, towards 0.12 eV/Å. Atoms tagged 0 stayed where the potentials put them, and those tagged 2 moved as one body. The undoped stacks' and crystalline oxides' values were calculated beforehand in the DFT code, with the same PAW files. A threshold shift is the vacuum step of a blank, which is the same stack with a layer of HfO₂, less this stack's. The blank's layer has as many cations as this one. What HSE06 adds to the blank is taken from a blank with eight. No cell was tested for whether bonds still join the silica to the hafnia.", "check_against_measurements": "At this dose the method failed its check. With La, Al and Y, mean shifts from the blank were 0.165 V off, where predicting no shift gives 0.166, though the three came out in the measured order. From the stack with no layer, which wasn't the check's zero, they were 0.05 V off. The measured values were interpolated or scaled from other doses, and the other elements and quantities are unchecked at this one. Measured with Ta alone, in other stacks: about +0.1 V from a cap of unknown dose (Sato et al., VLSI Symposium 2008). Measured with Y alone, in other stacks: −0.14 V for 0.1 nm of its oxide, and −0.22 V for 0.7 nm (Zheng et al., IEEE Transactions on Electron Devices, 2022).", "limits": "There is no silicon channel, gate metal or fixed charge, and the layer was put at the interface by hand. The potentials have no explicit long-range electrostatics. PET-MAD's energies favour large dipoles more than r²SCAN's do, so it probably exaggerates differences between layers. The slab's free faces can set its gap. The melt's height is fixed by an assumed volume for each oxide, which the added thickness mostly repeats.", "note": "This is one small glass. Its step scatters from glass to glass by 0.6 to 1.2 V, depending on the layer, so only the mean of many is a prediction. A state's shares are as the DFT code divides it among the atoms, and another division would give other shares.", "zero_of_the_shifts": "The blank only adds HfO₂ to HfO₂, which should shift nothing, yet its vacuum step lies 0.21 ± 0.05 V from that of the stack with no layer, for an unknown cause. So the zero of these shifts is unsure by about that much, and those from the blank were mostly more negative than the measured ones. This layer's mean shift is negative from the blank and positive from the stack with no layer, so the calculation doesn't show which way it moves a threshold.", "threshold_shift_of_all_cells_V": {"mean": -0.13, "standard_error": 0.082, "cells": 127, "mean_from_the_stack_with_no_layer": 0.084}, "r2SCAN": {"vacuum_step_hafnia_less_silica_eV": -2.276, "slab_gap_eV": 3.236, "highest_filled_state_shares": {"O": 0.94, "Si": 0.02, "Hf": 0.0, "Ta": 0.0, "Y": 0.03}, "lowest_empty_state_shares": {"O": 0.39, "Si": 0.0, "Hf": 0.58, "Ta": 0.02, "Y": 0.0}, "threshold_shift_V": 0.854, "largest_force_left_eV_per_angstrom": 0.078, "dopants": {"Ta": {"effective_coordination_number": 4.14, "oxygen_bond_angstrom": 1.87, "share_of_its_oxygens_on_Si": 0.22, "share_of_its_oxygens_on_Hf": 0.67}, "Y": {"effective_coordination_number": 4.84, "oxygen_bond_angstrom": 2.213, "share_of_its_oxygens_on_Si": 0.56, "share_of_its_oxygens_on_Hf": 0.33}}, "Si_O_Si_bridges": 42, "oxygens_on_one_Si": 12, "O_O_bonds": 0}, "HSE06_on_that_structure": {"vacuum_step_hafnia_less_silica_eV": -2.463, "slab_gap_eV": 4.256}, "structure_from_the_learned_potentials": {"cell_angstrom": [10.5, 10.5, 28.0], "elements": "O Si Si Si O O O Si O O O O O O O Si O O Si Si O O Si O O Si O O Si O Si O Si O Si O O O Si O O O O O Si Si O O O Si O O O O Si O O Si O O O O O Si O Si O Si Si Si O O O O Hf O O O Hf Hf O Hf O Hf Hf O O Hf O O O O Hf O O O O Hf Hf O O O Hf O O Hf O O O O Hf O Hf Hf O O Hf Hf Hf O O O O O O O O O Hf O O Hf Hf Hf Hf O O O O Hf O O O O O Ta O O O O Y Ta O Y O O", "tags": "000101011001010100111011011100010111100000010000100101010111101011000101121212111112222212121112122222221121222112121211212212111121221211222111111111111111", "positions_angstrom": [[7.743, 0.365, 5.592], [9.655, 6.299, 8.211], [7.18, 1.645, 6.467], [8.606, 7.171, 11.064], [1.966, 5.513, 5.794], [2.781, 3.889, 9.736], [10.245, 7.582, 7.426], [2.156, 9.139, 10.374], [1.373, 10.462, 10.918], [6.762, 8.245, 5.398], [7.498, 1.3, 8.045], [9.532, 0.761, 10.228], [8.402, 5.485, 7.56], [5.224, 9.107, 13.224], [0.429, 5.288, 8.133], [9.092, 3.135, 15.517], [3.124, 0.401, 6.819], [3.268, 7.054, 7.557], [1.781, 10.445, 14.587], [1.943, 3.777, 11.102], [7.074, 6.728, 11.219], [9.973, 4.476, 5.841], [5.746, 5.762, 10.952], [4.847, 5.72, 12.304], [5.882, 6.712, 7.385], [0.792, 6.638, 11.914], [8.9, 8.754, 11.129], [7.146, 10.302, 10.189], [1.796, 0.036, 7.689], [5.55, 1.588, 6.268], [4.544, 6.226, 8.143], [1.354, 7.8, 10.895], [3.195, 3.532, 8.235], [9.198, 6.673, 9.663], [9.221, 0.514, 13.991], [9.213, 4.644, 15.017], [1.41, 6.688, 13.419], [1.057, 1.199, 8.583], [6.973, 10.341, 8.594], [4.412, 6.795, 5.258], [4.245, 4.676, 7.761], [9.366, 8.758, 5.407], [4.045, 2.17, 8.344], [6.131, 4.222, 10.667], [7.913, 9.271, 5.987], [8.308, 4.665, 6.163], [7.144, 5.593, 5.36], [2.264, 9.379, 8.734], [3.007, 3.589, 12.308], [2.872, 6.86, 5.979], [5.365, 10.351, 8.236], [4.848, 6.415, 9.721], [7.734, 9.245, 7.636], [3.602, 9.179, 11.105], [6.051, 6.814, 5.773], [0.872, 2.562, 10.913], [7.751, 3.126, 6.137], [8.526, 10.304, 11.06], [2.284, 1.482, 14.732], [2.803, 9.749, 13.551], [0.272, 0.013, 13.975], [1.903, 3.441, 7.223], [9.675, 6.594, 12.15], [0.908, 4.65, 6.7], [1.203, 5.193, 11.308], [4.044, 9.982, 12.466], [0.64, 10.018, 6.718], [0.274, 8.526, 6.226], [4.538, 0.976, 7.386], [0.596, 1.16, 10.153], [1.712, 7.989, 5.589], [8.435, 10.23, 15.142], [6.533, 4.199, 19.134], [2.177, 5.882, 20.92], [0.116, 2.458, 18.542], [10.15, 2.387, 20.714], [9.15, 2.111, 14.288], [2.178, 9.383, 20.923], [3.934, 2.344, 18.724], [7.123, 6.065, 18.386], [3.575, 0.203, 18.489], [10.1, 5.942, 18.577], [8.912, 1.171, 18.588], [3.643, 9.382, 22.32], [6.308, 0.639, 21.219], [7.423, 2.39, 20.921], [4.895, 5.888, 20.736], [6.308, 7.637, 21.219], [9.032, 3.937, 18.561], [4.938, 0.636, 22.693], [5.012, 9.43, 16.393], [7.754, 4.139, 22.737], [8.924, 9.478, 18.929], [5.39, 2.465, 17.341], [8.777, 6.37, 17.086], [7.42, 9.388, 20.924], [1.078, 7.417, 19.115], [3.643, 2.381, 22.321], [8.9, 2.387, 22.301], [10.192, 7.637, 22.668], [7.752, 0.64, 22.736], [10.149, 5.886, 20.714], [3.642, 5.882, 22.318], [4.895, 9.387, 20.737], [0.981, 4.352, 19.138], [2.019, 3.016, 15.806], [2.495, 7.631, 22.737], [10.17, 9.102, 17.512], [2.495, 4.132, 22.736], [4.939, 7.633, 22.694], [1.064, 0.632, 21.202], [5.982, 7.545, 19.054], [1.886, 9.478, 18.016], [1.063, 4.132, 21.199], [3.402, 7.976, 18.237], [2.495, 0.632, 22.742], [8.616, 8.492, 16.047], [8.9, 5.886, 22.301], [2.671, 6.069, 18.543], [4.09, 6.93, 15.077], [10.194, 4.134, 22.669], [1.889, 9.792, 16.091], [10.191, 0.637, 22.669], [4.939, 4.136, 22.695], [8.69, 7.394, 19.27], [4.896, 2.389, 20.738], [6.201, 0.754, 19.119], [3.835, 3.961, 15.632], [5.266, 9.41, 18.375], [3.675, 4.375, 18.656], [2.178, 2.381, 20.923], [0.182, 5.96, 15.156], [1.063, 7.633, 21.199], [8.899, 9.386, 22.301], [7.374, 2.459, 18.412], [7.422, 5.887, 20.922], [1.179, 5.893, 17.037], [6.033, 3.544, 14.125], [7.753, 7.636, 22.736], [6.308, 4.138, 21.22], [10.148, 9.387, 20.714], [6.176, 5.416, 16.691], [0.923, 0.532, 19.096], [10.005, 7.752, 14.951], [1.432, 4.441, 14.623], [5.27, 8.305, 14.925], [7.672, 2.915, 16.382], [4.55, 0.961, 12.21], [6.976, 7.689, 15.182], [10.422, 2.751, 16.47], [5.145, 3.025, 12.133], [5.717, 3.805, 15.9], [8.446, 0.36, 12.568], [3.253, 5.46, 13.689], [7.382, 9.258, 17.714], [2.152, 2.407, 17.752]]}, "structure_after_r2SCAN": {"cell_angstrom": [10.5, 10.5, 28.0], "elements": "O Si Si Si O O O Si O O O O O O O Si O O Si Si O O Si O O Si O O Si O Si O Si O Si O O O Si O O O O O Si Si O O O Si O O O O Si O O Si O O O O O Si O Si O Si Si Si O O O O Hf O O O Hf Hf O Hf O Hf Hf O O Hf O O O O Hf O O O O Hf Hf O O O Hf O O Hf O O O O Hf O Hf Hf O O Hf Hf Hf O O O O O O O O O Hf O O Hf Hf Hf Hf O O O O Hf O O O O O Ta O O O O Y Ta O Y O O", "tags": "000101011001010100111011011100010111100000010000100101010111101011000101121212111112222212121112122222221121222112121211212212111121221211222111111111111111", "positions_angstrom": [[7.743, 0.365, 5.592], [9.655, 6.299, 8.211], [7.18, 1.645, 6.467], [8.582, 7.201, 11.058], [1.966, 5.513, 5.794], [2.783, 3.881, 9.744], [10.245, 7.582, 7.426], [2.106, 9.156, 10.349], [1.37, 10.496, 10.916], [6.762, 8.245, 5.398], [7.498, 1.3, 8.045], [9.527, 0.738, 10.199], [8.402, 5.485, 7.56], [5.178, 9.257, 13.131], [0.429, 5.288, 8.133], [8.947, 3.368, 15.376], [3.124, 0.401, 6.819], [3.268, 7.054, 7.557], [1.685, 10.625, 14.489], [1.924, 3.786, 11.096], [7.05, 6.78, 11.207], [9.973, 4.476, 5.841], [5.729, 5.818, 10.923], [4.807, 5.784, 12.254], [5.882, 6.712, 7.385], [0.754, 6.698, 11.844], [8.895, 8.777, 11.231], [7.136, 10.268, 10.182], [1.796, 0.036, 7.689], [5.55, 1.588, 6.268], [4.544, 6.226, 8.143], [1.255, 7.826, 10.781], [3.195, 3.532, 8.235], [9.183, 6.734, 9.648], [9.133, 0.718, 13.907], [9.077, 4.878, 14.89], [1.359, 6.899, 13.339], [1.057, 1.199, 8.583], [6.973, 10.341, 8.594], [4.412, 6.795, 5.258], [4.245, 4.676, 7.761], [9.366, 8.758, 5.407], [4.045, 2.17, 8.344], [6.114, 4.287, 10.622], [7.913, 9.271, 5.987], [8.308, 4.665, 6.163], [7.144, 5.593, 5.36], [2.264, 9.379, 8.734], [2.969, 3.602, 12.316], [2.872, 6.86, 5.979], [5.365, 10.351, 8.236], [4.823, 6.466, 9.71], [7.734, 9.245, 7.636], [3.527, 9.137, 11.111], [6.051, 6.814, 5.773], [0.828, 2.596, 10.893], [7.751, 3.126, 6.137], [8.506, 10.32, 11.052], [2.195, 1.654, 14.65], [2.755, 9.892, 13.523], [0.186, 0.219, 13.859], [1.903, 3.441, 7.223], [9.648, 6.548, 12.113], [0.908, 4.65, 6.7], [1.262, 5.246, 11.336], [3.961, 10.067, 12.38], [0.64, 10.018, 6.718], [0.274, 8.526, 6.226], [4.538, 0.976, 7.386], [0.579, 1.179, 10.14], [1.712, 7.989, 5.589], [8.347, 10.469, 15.078], [6.353, 4.458, 19.005], [1.995, 6.166, 20.781], [-0.035, 2.73, 18.402], [9.968, 2.67, 20.575], [9.042, 2.325, 14.161], [1.996, 9.666, 20.784], [3.768, 2.588, 18.592], [6.925, 6.322, 18.243], [3.403, 0.464, 18.36], [9.908, 6.227, 18.43], [8.754, 1.44, 18.46], [3.462, 9.665, 22.182], [6.126, 0.922, 21.08], [7.241, 2.673, 20.782], [4.713, 6.171, 20.597], [6.126, 7.92, 21.08], [8.873, 4.203, 18.431], [4.756, 0.919, 22.554], [4.795, 9.651, 16.265], [7.572, 4.422, 22.598], [8.731, 9.762, 18.79], [5.236, 2.703, 17.215], [8.575, 6.619, 16.965], [7.238, 9.672, 20.785], [0.898, 7.691, 18.979], [3.461, 2.664, 22.182], [8.718, 2.67, 22.162], [10.011, 7.92, 22.529], [7.57, 0.923, 22.597], [9.967, 6.169, 20.574], [3.46, 6.165, 22.179], [4.713, 9.67, 20.598], [0.828, 4.651, 18.996], [1.867, 3.215, 15.663], [2.313, 7.914, 22.598], [9.988, 9.337, 17.404], [2.314, 4.415, 22.597], [4.757, 7.916, 22.555], [0.882, 0.915, 21.062], [5.805, 7.814, 18.917], [1.705, 9.704, 17.916], [0.882, 4.415, 21.06], [3.224, 8.222, 18.129], [2.313, 0.915, 22.602], [8.466, 8.701, 15.926], [8.718, 6.169, 22.162], [2.478, 6.302, 18.402], [3.95, 7.071, 14.963], [10.012, 4.417, 22.53], [1.726, 9.973, 15.991], [10.009, 0.92, 22.53], [4.757, 4.419, 22.556], [8.505, 7.664, 19.142], [4.714, 2.672, 20.599], [6.026, 1.033, 18.992], [3.678, 4.165, 15.502], [5.093, 9.669, 18.225], [3.508, 4.632, 18.518], [1.996, 2.664, 20.784], [0.061, 6.192, 14.969], [0.881, 7.916, 21.06], [8.717, 9.67, 22.162], [7.223, 2.73, 18.283], [7.24, 6.17, 20.783], [0.983, 6.166, 16.88], [5.916, 3.649, 14.031], [7.572, 7.92, 22.596], [6.126, 4.421, 21.08], [9.967, 9.67, 20.575], [6.01, 5.634, 16.559], [0.759, 0.805, 18.962], [9.825, 7.972, 14.792], [1.273, 4.618, 14.476], [5.091, 8.484, 14.838], [7.54, 3.152, 16.258], [4.427, 1.032, 12.025], [6.798, 7.905, 15.137], [10.266, 2.988, 16.346], [5.1, 3.068, 12.035], [5.56, 4.012, 15.774], [8.354, 0.49, 12.503], [3.161, 5.576, 13.558], [7.199, 9.535, 17.586], [1.989, 2.674, 17.624]]}, "run_times": ["melt and quench of 2 cells with the learned potential PET-MAD, 64 runs (156 atoms): 2,221 to 5,518 s each on 4 vCPUs (AMD EPYC, Intel Xeon).", "r²SCAN relaxation, 127 runs (156 atoms): 96 to 543 s each on 16 vCPUs (AMD EPYC, Intel Xeon).", "HSE06 single point, 4 runs (156 atoms): 345 to 803 s each on 16 vCPUs (AMD EPYC, Intel Xeon)."]}